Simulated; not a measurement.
{"formula": "KSc(SeO4)2", "space_group": "C2/m", "property": "relaxed structure and formation energy", "method": {"name": "r²SCAN", "program": "dft", "known_error": "On oxides and halides in our tests, it missed measured formation enthalpies by 0.07 eV per atom and volumes by 1% on average. Its competing phases and elements may have used any of our builds. Put on one zero, their energies agreed within 0.13 meV per atom in nine of ten, but about one magnetic run in fifty ended in another state."}, "notes": ["A learned potential took the relaxation's first steps, and DFT finished it. No distortion of lower symmetry was looked for, except any that an order of spins or orbitals brings, so the crystal may be unstable against one.", "The hull is built from a list of measured and predicted phases of these elements, in the same method. Most of those were relaxed by a learned potential and then loosely by DFT, which in a few left the potential's cell as it was.", "In our tests the cohesive energies of 22 transition metals missed by 0.4 eV per atom on average, and a compound carries its elements' errors in proportion.", "A label such as O1 counts that element's sites, in the structure's order.", "The formation energy is relative to bcc K, hcp Sc (ferromagnetic in r²SCAN, unlike the real metal; the moments lower that metal by about 40 meV per Sc atom), trigonal Se and O₂ molecules.", "The gap in r²SCAN is typically 20 to 30% too narrow, by our tests."], "caution": "Some of these results are doubtful; see the notes after them.", "structure": {"cell": {"a": 8.646, "b": 5.564, "c": 8.006, "beta": 94.36}, "sites": [["K", "2a", 0, 0, 0], ["Sc", "2c", 0, 0, 0.5], ["Se", "4i", 0.3714, 0, 0.7123], ["O", "4i", 0.2362, 0, 0.5562], ["O", "4i", 0.308, 0, 0.8965], ["O", "8j", 0.019, 0.2598, 0.3107]], "relaxed_in": "r²SCAN", "before_relaxation": {"source": "a calculated one, made by putting other elements into a structure from the Materials Project or the Crystallography Open Database and relaxing it with the learned potential PET-OMat", "space_group": "C2/m", "cell": {"a": 8.9, "b": 5.625, "c": 8.2, "beta": 92.95}, "sites": [["K", "2a", 0, 0, 0], ["Sc", "2c", 0, 0, 0.5], ["Se", "4i", 0.3636, 0, 0.7105], ["O", "4i", 0.2294, 0, 0.5599], ["O", "4i", 0.3019, 0, 0.8955], ["O", "8j", 0.0276, 0.2585, 0.3142]]}}, "values": {"formation_energy_eV_per_atom": -1.65, "energy_above_hull_meV_per_atom": 0, "cohesive_energy_eV_per_atom": 4.37, "band_gap_eV": 4.35, "gap_is_direct": false, "least_direct_gap_eV": 4.36, "density_g_per_cm3": 3.2, "volume_Å3_per_atom": 16.0, "magnetic_order": "none", "dimensions_of_bonding": 3, "is_polar": false, "nearest_neighbours_Å": {"Se–O": 1.61, "Sc–O": 2.06, "K–O": 2.85}, "neighbours": {"K": "10 O (2 at 2.85, 4 at 2.87 and 4 at 3.31 Å)", "Sc": "6 O (2 at 2.06 and 4 at 2.11 Å) [ScO₆ octahedron, angles 86 to 94°]", "Se": "4 O (1 at 1.61, 1 at 1.64 and 2 at 1.66 Å) [SeO₄ tetrahedron, angles 107 to 115°]", "O1": "1 Se at 1.64 Å and 1 Sc at 2.06 Å (Se–O–Sc 143°)", "O2": "1 Se at 1.61 Å and 3 K (1 at 2.85 and 2 at 3.31 Å)", "O3": "1 Se at 1.66 Å, 1 Sc at 2.11 Å (Se–O–Sc 135°) and 1 K at 2.87 Å"}, "lowest_mixture_of_other_formulas": [{"formula": "Sc2(SeO4)3", "space_group": "P2_1/c", "share_of_atoms": 0.708, "formation_energy_eV_per_atom": -1.654, "structure_is_from": "the Materials Project"}, {"formula": "K2SeO4", "space_group": "Pnma", "share_of_atoms": 0.292, "formation_energy_eV_per_atom": -1.55, "structure_is_from": "the Materials Project"}], "energy_above_that_mixture_meV_per_atom": -26}, "notes_on_the_results": {"notes": ["Through its 6 O, Sc shares corners with 6 Se. Through its 4 O, Se shares corners with 3 Sc. That count leaves out K.", "Learned potentials relaxed some other structures of this formula and put them higher, and DFT didn't calculate them, so one may still be lower. The nearest is in space group P-3, and is estimated to lie about 10 meV per atom higher.", "The relaxed crystal is itself among the listed phases, one built by analogy with a form of KYSe₂O₈.", "No moments survive from a start with parallel spins.", "The band gap is indirect, from the zone-boundary point k = (1, 0, 0) to the zone-boundary point k = (1, 0, −0.5). The least direct gap lies at the zone-boundary point k = (1, 0, 0). Here k is in the reciprocal axes of the conventional cell."]}, "run_times": {"relaxation_and_ground_state": ["The learned potential PET-MAD, first guess at the structure, which DFT may not use (12 atoms): 15 s on 4 vCPUs (Intel Xeon).", "r²SCAN single point, 2 runs (12 atoms): 11 s (48 k-points, spin-polarised) and 19 s (243 k-points) on 4 vCPUs (Intel Xeon 6975P-C).", "r²SCAN relaxation (12 atoms, 48 k-points, 6 steps): 8 s on 4 vCPUs (Intel Xeon 6975P-C).", "r²SCAN single point with band energies, 3 runs (12 atoms, 48 k-points): from 6 s (bands at 22 k-points) to 21 s (bands at 105 k-points) on 4 vCPUs (Intel Xeon 6975P-C), summing to 34 s.", "Together these used 5.8 vCPU-minutes."]}}